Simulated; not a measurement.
{"formula": "BaSiO3", "space_group": "C2/c", "property": "band gap under pressure", "method": {"name": "r²SCAN, from cells of slightly less and more volume with the shape and atoms relaxed, at 0 K", "program": "dft", "known_error": "In our tests of r²SCAN on nine mostly stiff crystals without moments, the gap's dE/d ln V was on average 1.0 eV from the measured one and its dE/dP 7 meV per GPa, though a soft crystal's error per GPa can be many times that."}, "notes": ["The remaining notes are on the crystal's structure and ground state.", "The gap in r²SCAN is typically 20 to 30% too narrow, by our tests."], "values": {"gap_slope_with_pressure_meV_per_GPa": 67.5, "gap_slope_with_log_volume_eV": -4.52, "least_direct_gap_slope_with_log_volume_eV": -4.62, "hydrostatic_bulk_modulus_GPa": 67.0}, "structure": {"cell": {"a": 12.977, "b": 7.513, "c": 11.343, "beta": 111.82}, "sites": [["Ba", "4c", 0.25, 0.25, 0], ["Ba", "8f", 0.0879, 0.2376, 0.4991], ["Si", "4e", 0, 0.8208, 0.25], ["Si", "8f", 0.1188, 0.463, 0.2466], ["O", "4e", 0, 0.3796, 0.25], ["O", "8f", 0.0448, 0.0763, 0.8826], ["O", "8f", 0.101, 0.316, 0.748], ["O", "8f", 0.125, 0.4121, 0.1128], ["O", "8f", 0.2145, 0.4122, 0.379]], "relaxed_in": "r²SCAN", "starting_structure": "a calculated one from the Alexandria database"}, "ground_state": {"method": "r²SCAN", "program": "dft", "energy_above_hull_meV_per_atom": 0, "band_gap_eV": 5.2, "magnetic_order": "none"}, "notes_on_the_results": {"notes": ["With 2% less and more volume (steps of 0.02 in ln V), and the shape and atoms relaxed, the pressure changes by +1.41 and −1.27 GPa, which is a bulk modulus of 67.0 GPa. Each 1% of volume changes a by 0.45%, b by 0.42% and c by 0.19%, and the angles too.", "The r²SCAN gap changes by +90 meV when squeezed and by −91 meV when stretched, so dE/d ln V is −4.52 eV and dE/dP is 67.5 meV per GPa.", "The least direct gap changes by +92 meV when squeezed and by −93 meV when stretched, so its dE/d ln V is −4.62 eV and its dE/dP is 68.9 meV per GPa."]}, "run_times": {"this_property": ["r²SCAN relaxation in a fixed cell, 7 runs (30 atoms, 75 k-points): from 19 s (2 steps) to 38 s (6 steps) on 16 vCPUs (AMD EPYC), summing to 3.4 min.", "r²SCAN single point with band energies, 3 runs (30 atoms, 18 k-points, bands at 35 k-points): 13 to 17 s each on 16 vCPUs (AMD EPYC), summing to 46 s.", "Together these used 67 vCPU-minutes."]}}